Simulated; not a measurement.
{"compound": "Cd(diglyme)(hfac)2", "formula": "C16H16CdF12O7", "g_per_mol": 660.7, "ligands_with_charges_guessed_from_their_bond_lengths": {"diglyme": "COCCOCCOC, bound by 3 O", "hfac": "FC(F)(F)C(=O)C=C([O-])C(F)(F)F, bound by 2 O"}, "crystal": "The start is a measured structure (at 293 K, 2002, doi:10.1021/cm021183m; COD 4000208). As it's used here, it's in P-1 and is made of molecules, with 4 C16H16CdF12O7 in a primitive cell.", "method": "Plane-wave PAW DFT in VASP 6.6.1, at 520 eV, without spin–orbit coupling. rev-vdW-DF2 relaxed the crystal, with its cell and in its starting symmetry unless a mode at Γ proved clearly unstable, and the free molecule. r²SCAN-D4, r²SCAN+rVV10 and, in all but the dearest crystals, PBE0-D4 are single points on those structures. The compound is taken to stay this crystal and to evaporate whole: melting, other crystal forms, the loss of a ligand and decomposition weren't calculated, so a value doesn't show that it can be sublimed. Each molecule is in a cube that keeps it over 9 Å from its images, with a dipole correction. The crystal's k-mesh is 2×2×1 for its energies, in a primitive cell of 12.9×12.9×14.7 Å, and repeats over at least 10.5 Å for its relaxation. PBE0's exact exchange is cut off at 7 Å in both phases. No larger or smaller molecule was tried in the vapour. Every method shares rev-vdW-DF2's harmonic vibrations. The crystal has no thermal expansion or disorder, which overstates the entropy of sublimation and the pressure. The gas is ideal, with one conformer and any mirror image. Above its melting point the real pressure is the liquid's, which is lower. The vibrations come from finite differences, of 0.007 Å in the gas and 0.007 Å in the crystal, in a cell of 208 atoms at one k-point, with Phonopy and no dipole–dipole correction. Imaginary modes count as real, and none as under 8 cm⁻¹. By our own approximation, each group that can turn has a weak further spring, so that its entropy tends to a free rotor's and doesn't grow without limit.", "known_errors": ["In a check against measurements, rev-vdW-DF2 met our marks for enthalpies and temperatures, but missed our mark for changes between like compounds. They're mostly halides, carbonyls, cyclopentadienyls and β-diketonates, with no amide or alkoxide. Some vibrations, single points and gases' shapes were redone after its first scores.", "On 69 measured crystals the enthalpy's mean error was 13% in rev-vdW-DF2, 13% in r²SCAN-D4, 19% in r²SCAN+rVV10 and 11% in PBE0-D4, with biases of +8%, +3%, +17% and +3%. Part of that is the measurements', as two of one compound differ by 13% on average, in the 39 that have several. In rev-vdW-DF2 the change between 92 like pairs was off by 14 kJ/mol (81% of its mean size), with the right sign in 40 of the 53 changes of 10 kJ/mol or more.", "On 29, the kelvins at which a measured pressure is reached were off by 8%, 12%, 8% and 12%, in that order of methods, and the pressures by a mean 1.0, 1.6, 1.0 and 1.7 powers of ten. For the 16 metal-organics, hypothetical packings included, log10 of the calculated pressure over the measured one averaged +1.2, +1.9, +0.1 and +2.4, and 9 M(acac)3's entropies of sublimation were 12 to 20% too high, which r²SCAN+rVV10's high enthalpies offset.", "Hypothetical packings were off by 24% in 25 enthalpies and 15% in 6 temperatures, in rev-vdW-DF2. The worst temperature, ZrBr4's, was off by -44%.", "A second DFT program, our DFT code, repeated 44 early crystals' static energies on the same structures. It differed by a mean 1.5% in r²SCAN+rVV10, but was always lower in rev-vdW-DF2: by 4 to 7% for compounds with carbon, and by up to 18% for halides.", "In small crystals, 680 eV (six tested) or finer grids (five) moved the static energies by 0.6% at most. Another 3 Å on the least vacuum and the mesh's least repeat (eleven) moved them by up to 0.3%, or 2% in SbI3. A larger cell for the vibrations moved six crystals' entropies by up to 1.6%, and their lowest optical modes by up to 7%, but in 39 whose first cell had forces of over 0.04 eV/Å it moved the entropy by up to 6%, and in 17 of those a low mode by 10 to 58%. ", "For a random 30 early molecules of over 35 atoms, a longer search of the gas's shapes, from another seed, gained at most 0.6 kJ/mol (0.3% of the static energy). "], "spin": {"net_unpaired_electrons": "0", "about": "No other spin of the crystal's own molecule was calculated."}, "sublimation": [{"change": "Cd(diglyme)(hfac)2, crystal → Cd(diglyme)(hfac)2, gas", "static_energy_kJ_per_mol": {"rev-vdW-DF2": 138.1, "r²SCAN-D4": 132.7, "r²SCAN+rVV10": 160.2, "PBE0-D4": 117.8, "range": "42.4 kJ/mol, 31% of their mean size"}, "enthalpy_at_298_K_kJ_per_mol": {"rev-vdW-DF2": 132.0, "r²SCAN-D4": 126.6, "r²SCAN+rVV10": 154.1, "PBE0-D4": 111.7, "range": "42.4 kJ/mol, 32% of their mean size"}, "entropy_at_298_K_and_1_bar_J_per_mol_K": 286, "zero_point_change_kJ_per_mol": -4.3}], "vapour_pressure_over_the_crystal": {"°C": [25, 75, 125, 175], "log10_Pa": {"r²SCAN-D4": [-2.2, 0.9, 3.3, 5.1], "r²SCAN+rVV10": [-7.0, -0.3, 1.9], "PBE0-D4": [0.4, 5.3, 6.9]}, "K_at_which_it_is_133_Pa_(1_Torr)": {"rev-vdW-DF2": 388, "r²SCAN-D4": 372, "r²SCAN+rVV10": 454, "PBE0-D4": 327, "range": "127 K, 33% of their mean size"}}, "parts_of_the_first_static_energy_kJ_per_mol": {"parting_the_rigid_molecules_in_rev-vdW-DF2": 148.2, "their_relaxing_in_the_gas_in_rev-vdW-DF2": -10.0, "the_D4_term_of_r²SCAN-D4": 75.9, "the_D4_term_of_PBE0-D4": 121.4}, "in_rev-vdW-DF2": {"mean_bonds_Å": {"measured": {"Cd–O": 2.343}, "relaxed_crystal": {"Cd–O": 2.374}, "gas": {"Cd–O": 2.375}}, "crystal": {"density_g_per_cm3": 1.908, "short_contacts_between_molecules_Å": {"O···H": 2.37, "F···H": 2.36, "C···H": 2.71, "Cd···C": 3.97}, "lowest_optical_modes_at_Γ_cm-1": "13 18 19 21 22 24 24 24 26 29 30 30", "space_group": "P-1", "hall_symbol": "-P 1", "cell_Å_and_degrees": [12.854, 12.939, 14.73, 78.884, 77.747, 76.424], "fractional_sites": "Cd 0.3868 0.7523 0.6787; Cd 0.8009 0.3025 0.7829; F 0.0773 0.0161 0.5639; F 0.0447 0.9910 0.7183; F 0.9568 0.9206 0.6409; F 0.2148 0.4670 0.7646; F 0.1709 0.4879 0.6250; F 0.0498 0.5481 0.7430; F 0.7205 0.8856 0.3943; F 0.5628 0.9028 0.3519; F 0.6588 0.7420 0.3905; F 0.7216 0.9614 0.6836; F 0.5715 0.9844 0.7880; F 0.6847 0.8284 0.7947; F 0.4475 0.2191 0.0158; F 0.4545 0.0944 0.9313; F 0.4269 0.2640 0.8679; F 0.7978 0.8946 0.9978; F 0.9518 0.9480 0.9396; F 0.8664 0.8955 0.8478; F 0.7939 0.6630 0.9524; F 0.6816 0.5564 0.0247; F 0.8580 0.4978 0.0144; F 0.8561 0.7243 0.6286; F 0.9495 0.5809 0.5676; F 0.7792 0.6428 0.5512; O 0.2418 0.8630 0.6167; O 0.2996 0.6304 0.6528; O 0.4841 0.8036 0.5317; O 0.4943 0.8396 0.7236; O 0.5390 0.5947 0.6673; O 0.2455 0.8358 0.8118; O 0.3961 0.6428 0.8324; O 0.6323 0.2755 0.8654; O 0.8507 0.1344 0.8618; O 0.7641 0.4216 0.8909; O 0.8020 0.4615 0.6837; O 0.9863 0.3088 0.8025; O 0.7126 0.2727 0.6557; O 0.9336 0.2392 0.6533; C 0.1194 0.7403 0.6736; C 0.6161 0.8794 0.5778; C 0.1481 0.8418 0.6433; C 0.1969 0.6437 0.6749; C 0.5690 0.8419 0.5159; C 0.5762 0.8740 0.6744; C 0.0552 0.9425 0.6414; C 0.1569 0.5365 0.7028; C 0.6287 0.8439 0.4128; C 0.6398 0.9129 0.7345; C 0.5602 0.5437 0.5846; C 0.2543 0.9414 0.8225; C 0.5292 0.5171 0.7513; C 0.2430 0.7618 0.8985; C 0.5020 0.5756 0.8349; C 0.3567 0.7027 0.9100; C 0.6759 0.0845 0.9168; C 0.8051 0.5818 0.7893; C 0.6073 0.1852 0.8991; C 0.7898 0.0677 0.8975; C 0.7825 0.5158 0.8755; C 0.8147 0.5489 0.7022; C 0.4831 0.1901 0.9281; C 0.8519 0.9505 0.9213; C 0.7791 0.5602 0.9666; C 0.8492 0.6258 0.6126; C 0.0120 0.2839 0.8957; C 0.6067 0.2483 0.6658; C 0.0679 0.2489 0.7386; C 0.7894 0.2178 0.5855; C 0.0338 0.2754 0.6438; C 0.8922 0.2609 0.5666; H 0.0337 0.7370 0.6948; H 0.6891 0.9119 0.5496; H 0.6374 0.4840 0.5829; H 0.5663 0.6070 0.5236; H 0.4925 0.5043 0.5852; H 0.1813 0.9772 0.8695; H 0.2588 0.9894 0.7523; H 0.3281 0.9391 0.8505; H 0.6066 0.4585 0.7528; H 0.4637 0.4745 0.7520; H 0.1941 0.7042 0.8936; H 0.2030 0.8047 0.9587; H 0.5003 0.5169 0.9003; H 0.5620 0.6258 0.8321; H 0.4105 0.7589 0.9068; H 0.3552 0.6471 0.9769; H 0.6388 0.0153 0.9468; H 0.8190 0.6612 0.7903; H 0.0149 0.1978 0.9226; H 0.9477 0.3330 0.9402; H 0.0911 0.3040 0.8947; H 0.5809 0.2656 0.5966; H 0.5505 0.2990 0.7141; H 0.6080 0.1629 0.6945; H 0.0758 0.1618 0.7650; H 0.1469 0.2719 0.7333; H 0.7548 0.2330 0.5205; H 0.8054 0.1301 0.6103; H 0.0211 0.3628 0.6188; H 0.0964 0.2328 0.5924; H 0.9531 0.2199 0.5131; H 0.8762 0.3486 0.5420"}, "gas": {"Cd(diglyme)(hfac)2": {"search": "The learned potential OrbMol-v2 relaxed 24 shaken starts, with any groups turned, and no other isomer tried. DFT relaxed the shape that it has in the crystal's start, and the potential's lowest. They ended within 0.3 kJ/mol.", "ligand_atoms_at_bonding_distance": "Cd has 7 O", "dipole_D": 6.97, "symmetry_within_0.3_Å": {"symmetry_number": 1, "is_chiral": true}, "lowest_modes_cm-1": "12 13 15 16 17 20 24 25 38 50 67 70", "structure_Å": "Cd -0.082 0.056 -0.209; F 3.186 -3.152 1.881; F 4.286 -1.588 0.798; F 4.117 -3.609 -0.052; F 0.680 -1.906 -4.439; F -0.598 -3.519 -3.661; F 1.569 -3.820 -3.828; F -3.287 0.658 4.404; F -2.129 -1.196 4.214; F -3.808 -0.805 2.850; F -1.354 4.648 0.628; F -1.545 4.568 2.816; F 0.445 4.546 1.888; O 1.464 -1.382 0.656; O -0.205 -1.531 -1.798; O -1.266 -0.407 1.704; O -0.107 2.134 0.695; O -2.432 0.400 -0.939; O 2.173 0.887 -1.001; O -0.248 1.538 -2.238; C 1.872 -2.673 -1.339; C -1.655 1.827 2.522; C 2.136 -2.185 -0.046; C 0.749 -2.314 -2.092; C -1.799 0.427 2.483; C -0.848 2.548 1.638; C 3.440 -2.653 0.645; C 0.608 -2.908 -3.511; C -2.760 -0.224 3.508; C -0.831 4.087 1.764; C -3.278 -0.760 -0.834; C 2.912 1.580 0.023; C -2.557 1.043 -2.214; C 2.103 1.596 -2.248; C -1.540 2.155 -2.290; C 0.855 2.450 -2.324; H 2.581 -3.370 -1.778; H -2.210 2.379 3.276; H -4.335 -0.464 -0.948; H -3.115 -1.182 0.163; H -3.007 -1.499 -1.607; H 2.889 0.937 0.911; H 2.453 2.553 0.259; H 3.956 1.717 -0.305; H -3.578 1.456 -2.325; H -2.374 0.307 -3.020; H 2.069 0.827 -3.037; H 3.007 2.213 -2.388; H -1.658 2.702 -3.245; H -1.657 2.865 -1.451; H 0.805 3.182 -1.497; H 0.822 2.989 -3.291"}}}, "doubts": ["Some of these results are doubtful; see the notes after them."], "notes_on_the_results": {"doubts": ["Free Cd(diglyme)(hfac)2 has 2 modes under 15 cm⁻¹ in size. Unless it's only a group's turning, such a mode swings too far in the harmonic model, and each may overstate the pressure two to four times."]}, "run_times": ["r²SCAN single point on a molecule, to choose its spin, in VASP (52 atoms): 87 s on 16 vCPUs (AMD EPYC).", "rev-vdW-DF2 relaxation of a crystal and its cell in VASP (208 atoms): 3,742 s on 32 vCPUs (Intel Xeon).", "rev-vdW-DF2 force constants of a crystal by finite differences in VASP, 24 runs (208 atoms): 1,664 to 4,256 s each on 32 vCPUs (AMD EPYC, Intel Xeon).", "phonons and free energies from the force constants, in Phonopy (208 atoms): 15 s on 4 vCPUs (Intel Xeon).", "single points on a crystal, up to r²SCAN+rVV10, in VASP (208 atoms): 1,141 s on 32 vCPUs (Intel Xeon).", "single points on a crystal, up to PBE0, in VASP (208 atoms): 13,940 s on 32 vCPUs (AMD EPYC).", "rev-vdW-DF2 single point on a molecule in its crystal's shape, in VASP, 2 runs (52 atoms): 230 to 278 s each on 16 vCPUs (AMD EPYC, Intel Xeon).", "a search of a molecule's shapes, with the learned potential OrbMol-v2 (52 atoms): 149 s on 8 vCPUs (AMD EPYC).", "rev-vdW-DF2 relaxation of a molecule in VASP, 2 runs (52 atoms): 2,017 to 4,953 s each on 16 vCPUs (AMD EPYC).", "rev-vdW-DF2 force constants of a molecule by finite differences in VASP, 9 runs (52 atoms): 2,299 to 3,736 s each on 16 vCPUs (AMD EPYC, Intel Xeon).", "single points on a molecule, up to r²SCAN+rVV10, in VASP (52 atoms): 1,011 s on 16 vCPUs (Intel Xeon).", "single points on a molecule, up to PBE0, in VASP (52 atoms): 1,220 s on 16 vCPUs (AMD EPYC)."]}